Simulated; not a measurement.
{"series": "on Mo(110), with half a layer of O in threefold hollows (2×1): HY dissociates at a bond to H", "what_changes": "the molecule HY", "about": "These values are gathered from the members' own records, and the series may have further members that aren't given here. A pair of members is compared in the methods that have both. The methods disagree on it if two put it in opposite orders, each by more than any stated margin, and it's otherwise too close to tell if one is within that margin. Signs are counted likewise. A percentage is null where the mean size is within the margin. Agreement between methods doesn't show that they're right.", "quantities": [{"quantity": "the barrier from the lowest earlier minimum on the surface to the saddle, in eV", "methods_and_checks": ["Plane-wave PAW DFT on slabs in the DFT code, with no zero-point terms. A learned potential proposed the structures, r²SCAN+rVV10 converged them, and any other method is a single point on those. This sort of step missed our check against measurements. Against 10 barriers from the gas to the dissociation of H₂, CH₄ and NH₃ on elemental metals, derived from experiments, r²SCAN+rVV10 was off by 0.34 eV on average (55% of their mean size), and too low in 9. Of 24 differences over 0.3 eV between those cases, r²SCAN+rVV10 had the right sign in 24, and was off by 0.26 eV (35%) on average. Most of the references are for a rigid face, where ours relaxes. That of H₂ on Ru is on the way in from the gas, where ours is a later saddle. No precursor was checked. RPBE has no dispersion term, so can put a state that dispersion binds, as it does a large adsorbed molecule, far too high. The methods' agreement is therefore also counted without it."], "members": [{"member": "H₂", "r²SCAN+rVV10": 0.01, "rev-vdW-DF2": 0.04, "RPBE": 0.05}, {"member": "H₂O", "r²SCAN+rVV10": 0.32, "rev-vdW-DF2": 0.35, "RPBE": 0.53}, {"member": "H₂S", "r²SCAN+rVV10": 0.21, "rev-vdW-DF2": 0.21, "RPBE": 0.27}, {"member": "MeOH", "r²SCAN+rVV10": 0.32, "rev-vdW-DF2": 0.31, "RPBE": 0.4}, {"member": "NH₃", "r²SCAN+rVV10": 1.0, "rev-vdW-DF2": 0.99, "RPBE": 1.1}, {"member": "N₂H₄", "r²SCAN+rVV10": 0.64, "rev-vdW-DF2": 0.61, "RPBE": 0.64}], "agreement": {"margin": 0.03, "all methods but RPBE": {"on_each_member's_sign": {"agree": 5, "disagree": 0, "too_close_to_tell": 1}, "on_each_pair's_order": {"agree": 14, "disagree": 0, "too_close_to_tell": 1}}, "all methods": {"on_each_member's_sign": {"agree": 5, "disagree": 0, "too_close_to_tell": 1}, "on_each_pair's_order": {"agree": 14, "disagree": 0, "too_close_to_tell": 1}}, "rev-vdW-DF2 against r²SCAN+rVV10": {"on_each_member's_sign": {"agree": 5, "disagree": 0, "too_close_to_tell": 1}, "on_each_pair's_order": {"agree": 14, "disagree": 0, "too_close_to_tell": 1}, "mean_difference": 0.00167, "mean_absolute_difference_as_percent_of_the_mean_size": 4.4, "mean_absolute_difference_in_changes_between_members_as_percent_of_their_mean_size": 6.9}, "RPBE against r²SCAN+rVV10": {"on_each_member's_sign": {"agree": 5, "disagree": 0, "too_close_to_tell": 1}, "on_each_pair's_order": {"agree": 14, "disagree": 0, "too_close_to_tell": 1}, "mean_difference": 0.0817, "mean_absolute_difference_as_percent_of_the_mean_size": 19.6, "mean_absolute_difference_in_changes_between_members_as_percent_of_their_mean_size": 20.0}}}, {"quantity": "the largest rise on the whole way from the reactants to the products, any desorption included, in eV", "methods_and_checks": ["Plane-wave PAW DFT on slabs in the DFT code, with no zero-point terms. A learned potential proposed the structures, r²SCAN+rVV10 converged them, and any other method is a single point on those. This sort of step missed our check against measurements. Against 10 barriers from the gas to the dissociation of H₂, CH₄ and NH₃ on elemental metals, derived from experiments, r²SCAN+rVV10 was off by 0.34 eV on average (55% of their mean size), and too low in 9. Of 24 differences over 0.3 eV between those cases, r²SCAN+rVV10 had the right sign in 24, and was off by 0.26 eV (35%) on average. Most of the references are for a rigid face, where ours relaxes. That of H₂ on Ru is on the way in from the gas, where ours is a later saddle. No precursor was checked. RPBE has no dispersion term, so can put a state that dispersion binds, as it does a large adsorbed molecule, far too high. The methods' agreement is therefore also counted without it."], "members": [{"member": "H₂", "r²SCAN+rVV10": 0.01, "rev-vdW-DF2": 0.04, "RPBE": 0.27}, {"member": "H₂O", "r²SCAN+rVV10": 0.32, "rev-vdW-DF2": 0.35, "RPBE": 0.53}, {"member": "H₂S", "r²SCAN+rVV10": 0.21, "rev-vdW-DF2": 0.21, "RPBE": 0.27}, {"member": "MeOH", "r²SCAN+rVV10": 0.32, "rev-vdW-DF2": 0.31, "RPBE": 0.4}, {"member": "NH₃", "r²SCAN+rVV10": 1.0, "rev-vdW-DF2": 0.99, "RPBE": 1.1}, {"member": "N₂H₄", "r²SCAN+rVV10": 0.64, "rev-vdW-DF2": 0.61, "RPBE": 0.64}], "agreement": {"margin": 0.03, "all methods but RPBE": {"on_each_member's_sign": {"agree": 5, "disagree": 0, "too_close_to_tell": 1}, "on_each_pair's_order": {"agree": 14, "disagree": 0, "too_close_to_tell": 1}}, "all methods": {"on_each_member's_sign": {"agree": 5, "disagree": 0, "too_close_to_tell": 1}, "on_each_pair's_order": {"agree": 13, "disagree": 0, "too_close_to_tell": 2}}, "rev-vdW-DF2 against r²SCAN+rVV10": {"on_each_member's_sign": {"agree": 5, "disagree": 0, "too_close_to_tell": 1}, "on_each_pair's_order": {"agree": 14, "disagree": 0, "too_close_to_tell": 1}, "mean_difference": 0.00167, "mean_absolute_difference_as_percent_of_the_mean_size": 4.4, "mean_absolute_difference_in_changes_between_members_as_percent_of_their_mean_size": 6.9}, "RPBE against r²SCAN+rVV10": {"on_each_member's_sign": {"agree": 5, "disagree": 0, "too_close_to_tell": 1}, "on_each_pair's_order": {"agree": 13, "disagree": 0, "too_close_to_tell": 2}, "mean_difference": 0.118, "mean_absolute_difference_as_percent_of_the_mean_size": 28.4, "mean_absolute_difference_in_changes_between_members_as_percent_of_their_mean_size": 28.4}}}, {"quantity": "the saddle's energy from the gas, in eV", "methods_and_checks": ["Plane-wave PAW DFT on slabs in the DFT code, with no zero-point terms. A learned potential proposed the structures, r²SCAN+rVV10 converged them, and any other method is a single point on those. This sort of step missed our check against measurements. Against 10 barriers from the gas to the dissociation of H₂, CH₄ and NH₃ on elemental metals, derived from experiments, r²SCAN+rVV10 was off by 0.34 eV on average (55% of their mean size), and too low in 9. Of 24 differences over 0.3 eV between those cases, r²SCAN+rVV10 had the right sign in 24, and was off by 0.26 eV (35%) on average. Most of the references are for a rigid face, where ours relaxes. That of H₂ on Ru is on the way in from the gas, where ours is a later saddle. No precursor was checked. RPBE has no dispersion term, so can put a state that dispersion binds, as it does a large adsorbed molecule, far too high. The methods' agreement is therefore also counted without it."], "members": [{"member": "H₂", "r²SCAN+rVV10": -0.1, "rev-vdW-DF2": 0.01, "RPBE": 0.27}, {"member": "H₂O", "r²SCAN+rVV10": -0.46, "rev-vdW-DF2": -0.32, "RPBE": 0.35}, {"member": "H₂S", "r²SCAN+rVV10": -0.6, "rev-vdW-DF2": -0.52, "RPBE": 0.16}, {"member": "MeOH", "r²SCAN+rVV10": -0.69, "rev-vdW-DF2": -0.55, "RPBE": 0.33}, {"member": "NH₃", "r²SCAN+rVV10": -0.19, "rev-vdW-DF2": -0.1, "RPBE": 0.57}, {"member": "N₂H₄", "r²SCAN+rVV10": -1.08, "rev-vdW-DF2": -0.96, "RPBE": 0.07}], "agreement": {"margin": 0.03, "all methods but RPBE": {"on_each_member's_sign": {"agree": 5, "disagree": 0, "too_close_to_tell": 1}, "on_each_pair's_order": {"agree": 14, "disagree": 0, "too_close_to_tell": 1}}, "all methods": {"on_each_member's_sign": {"agree": 0, "disagree": 6}, "on_each_pair's_order": {"agree": 10, "disagree": 4, "too_close_to_tell": 1}}, "rev-vdW-DF2 against r²SCAN+rVV10": {"on_each_member's_sign": {"agree": 5, "disagree": 0, "too_close_to_tell": 1}, "on_each_pair's_order": {"agree": 14, "disagree": 0, "too_close_to_tell": 1}, "mean_difference": 0.113, "mean_absolute_difference_as_percent_of_the_mean_size": 21.8, "mean_absolute_difference_in_changes_between_members_as_percent_of_their_mean_size": 7.0}, "RPBE against r²SCAN+rVV10": {"on_each_member's_sign": {"agree": 0, "disagree": 6}, "on_each_pair's_order": {"agree": 10, "disagree": 4, "too_close_to_tell": 1}, "mean_difference": 0.812, "mean_absolute_difference_as_percent_of_the_mean_size": 156.1, "mean_absolute_difference_in_changes_between_members_as_percent_of_their_mean_size": 72.3}}}, {"quantity": "the adsorption energy, in eV", "methods_and_checks": ["Plane-wave PAW DFT on slabs in the DFT code, with no zero-point terms. A learned potential proposed the structures, r²SCAN+rVV10 converged them, and any other method is a single point on those. This sort of step missed our check against measurements. Against 10 barriers from the gas to the dissociation of H₂, CH₄ and NH₃ on elemental metals, derived from experiments, r²SCAN+rVV10 was off by 0.34 eV on average (55% of their mean size), and too low in 9. Of 24 differences over 0.3 eV between those cases, r²SCAN+rVV10 had the right sign in 24, and was off by 0.26 eV (35%) on average. Most of the references are for a rigid face, where ours relaxes. That of H₂ on Ru is on the way in from the gas, where ours is a later saddle. No precursor was checked. RPBE has no dispersion term, so can put a state that dispersion binds, as it does a large adsorbed molecule, far too high. The methods' agreement is therefore also counted without it."], "members": [{"member": "H₂", "r²SCAN+rVV10": -0.11, "rev-vdW-DF2": -0.03, "RPBE": 0.23}, {"member": "H₂O", "r²SCAN+rVV10": -0.78, "rev-vdW-DF2": -0.66, "RPBE": -0.18}, {"member": "H₂S", "r²SCAN+rVV10": -0.81, "rev-vdW-DF2": -0.73, "RPBE": -0.11}, {"member": "MeOH", "r²SCAN+rVV10": -1.02, "rev-vdW-DF2": -0.86, "RPBE": -0.07}, {"member": "NH₃", "r²SCAN+rVV10": -1.18, "rev-vdW-DF2": -1.1, "RPBE": -0.54}, {"member": "N₂H₄", "r²SCAN+rVV10": -1.72, "rev-vdW-DF2": -1.58, "RPBE": -0.58}], "agreement": {"margin": 0.03, "all methods but RPBE": {"on_each_member's_sign": {"agree": 5, "disagree": 0, "too_close_to_tell": 1}, "on_each_pair's_order": {"agree": 14, "disagree": 0, "too_close_to_tell": 1}}, "all methods": {"on_each_member's_sign": {"agree": 5, "disagree": 1}, "on_each_pair's_order": {"agree": 12, "disagree": 3}}, "rev-vdW-DF2 against r²SCAN+rVV10": {"on_each_member's_sign": {"agree": 5, "disagree": 0, "too_close_to_tell": 1}, "on_each_pair's_order": {"agree": 14, "disagree": 0, "too_close_to_tell": 1}, "mean_difference": 0.11, "mean_absolute_difference_as_percent_of_the_mean_size": 11.7, "mean_absolute_difference_in_changes_between_members_as_percent_of_their_mean_size": 6.6}, "RPBE against r²SCAN+rVV10": {"on_each_member's_sign": {"agree": 5, "disagree": 1}, "on_each_pair's_order": {"agree": 12, "disagree": 2, "too_close_to_tell": 1}, "mean_difference": 0.728, "mean_absolute_difference_as_percent_of_the_mean_size": 77.8, "mean_absolute_difference_in_changes_between_members_as_percent_of_their_mean_size": 54.0}}}, {"quantity": "the reaction energy, in eV", "methods_and_checks": ["Plane-wave PAW DFT on slabs in the DFT code, with no zero-point terms. A learned potential proposed the structures, r²SCAN+rVV10 converged them, and any other method is a single point on those. This sort of step missed our check against measurements. Against 10 barriers from the gas to the dissociation of H₂, CH₄ and NH₃ on elemental metals, derived from experiments, r²SCAN+rVV10 was off by 0.34 eV on average (55% of their mean size), and too low in 9. Of 24 differences over 0.3 eV between those cases, r²SCAN+rVV10 had the right sign in 24, and was off by 0.26 eV (35%) on average. Most of the references are for a rigid face, where ours relaxes. That of H₂ on Ru is on the way in from the gas, where ours is a later saddle. No precursor was checked. RPBE has no dispersion term, so can put a state that dispersion binds, as it does a large adsorbed molecule, far too high. The methods' agreement is therefore also counted without it."], "members": [{"member": "H₂", "r²SCAN+rVV10": -0.94, "rev-vdW-DF2": -0.77, "RPBE": -0.47}, {"member": "H₂O", "r²SCAN+rVV10": -1.78, "rev-vdW-DF2": -1.54, "RPBE": -0.8}, {"member": "H₂S", "r²SCAN+rVV10": -2.04, "rev-vdW-DF2": -1.84, "RPBE": -1.02}, {"member": "MeOH", "r²SCAN+rVV10": -2.13, "rev-vdW-DF2": -1.92, "RPBE": -0.93}, {"member": "NH₃", "r²SCAN+rVV10": -1.54, "rev-vdW-DF2": -1.35, "RPBE": -0.56}, {"member": "N₂H₄", "r²SCAN+rVV10": -2.62, "rev-vdW-DF2": -2.41, "RPBE": -1.27}], "agreement": {"margin": 0.03, "all methods but RPBE": {"on_each_member's_sign": {"agree": 6, "disagree": 0}, "on_each_pair's_order": {"agree": 15, "disagree": 0}}, "all methods": {"on_each_member's_sign": {"agree": 6, "disagree": 0}, "on_each_pair's_order": {"agree": 14, "disagree": 1}}, "rev-vdW-DF2 against r²SCAN+rVV10": {"on_each_member's_sign": {"agree": 6, "disagree": 0}, "on_each_pair's_order": {"agree": 15, "disagree": 0}, "mean_difference": 0.203, "mean_absolute_difference_as_percent_of_the_mean_size": 11.0, "mean_absolute_difference_in_changes_between_members_as_percent_of_their_mean_size": 4.0}, "RPBE against r²SCAN+rVV10": {"on_each_member's_sign": {"agree": 6, "disagree": 0}, "on_each_pair's_order": {"agree": 14, "disagree": 1}, "mean_difference": 1.0, "mean_absolute_difference_as_percent_of_the_mean_size": 54.3, "mean_absolute_difference_in_changes_between_members_as_percent_of_their_mean_size": 48.9}}}]}